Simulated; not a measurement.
{"formula": "Mg2Co3O8", "space_group": "P-1", "property": "effective masses", "method": {"name": "r²SCAN+U without spin–orbit coupling or phonons, as the bare bands' conductivity masses, averaged over each edge's carriers at 300 K", "program": "The DFT code and BoltzTraP2 26.3.1"}, "notes": ["A carrier's mass is the harmonic mean over directions.", "The distance to the next band is the least at one k-point, among the states within 0.1 eV of the edge.", "The moments are held in their order, which a real crystal may have lost at 300 K. Another order, even of nearly the same energy, can halve or double a heavy mass.", "These masses can depend strongly on the U, and with the same U two codes differed by a quarter in one of our tests. Real carriers in such a crystal may hop as small polarons, which are left out.", "The remaining notes are on the crystal's structure and ground state.", "In our tests on oxides, the gap in r²SCAN with a U missed measured ones by 0.5 eV on average, and was about as often too wide as too narrow.", "r²SCAN+U can choose the wrong magnetic order, or give one to a crystal that really has none.", "With a U, an order of the d orbitals can distort a crystal far more than it really does."], "caution": "Some of these results are doubtful; see the notes after them.", "values": {"electron_mass_mₑ": 9.2, "electron_masses_by_direction_mₑ": {"at 5° from a": 4.0, "at 14° from [1−1−1]": 19, "at 21° from [01−1]": 40}, "electron_density_of_states_mass_mₑ": 9.0, "effective_density_of_conduction_states_at_300_K_per_cm3": 6.8e+20, "distance_to_the_next_conduction_band_of_its_spin_eV": 0.06, "hole_mass_mₑ": 9.6, "hole_masses_by_direction_mₑ": {"at 9° from [1−10]": 7.3, "at 2° from the normal to the ab plane": 9.2, "along [110]": 15}, "hole_density_of_states_mass_mₑ": 15, "effective_density_of_valence_states_at_300_K_per_cm3": 1.4e+21, "distance_to_the_next_valence_band_of_its_spin_eV": 0.0}, "structure": {"cell": {"a": 4.752, "b": 5.6, "c": 5.744, "alpha": 61.2, "beta": 72.34, "gamma": 89.64}, "sites": [["Mg", "2i", 0.1602, 0.7207, 0.5518], ["Co", "1a", 0, 0, 0], ["Co", "2i", 0.4954, 0.2587, 0.9977], ["O", "2i", 0.0975, 0.6644, 0.2201], ["O", "2i", 0.1007, 0.1161, 0.2225], ["O", "2i", 0.4147, 0.1, 0.79], ["O", "2i", 0.4356, 0.5967, 0.7877]], "relaxed_in": "r²SCAN+U (U = 2.3 eV on Co)", "starting_structure": "a calculated one from the Materials Project"}, "ground_state": {"method": "r²SCAN+U", "program": "dft", "energy_above_hull_meV_per_atom": 90, "magnetic_order": "antiferromagnetic"}, "notes_on_the_results": {"notes": ["The magnetic cell is twice as large as the crystal's primitive cell. That folds the bands, so the next band can be the same one, brought from another wavevector.", "The remaining notes are on the crystal's structure and ground state.", "The crystal's relaxation began in space group C2/m with 13 atoms in the primitive cell, and didn't keep that symmetry.", "Another structure of this formula, one from the Materials Project in space group P6_3mc, lies 12 meV per atom below the crystal."], "on_the_method": {"known_error": "We have no test on magnets or on bands as narrow as its electrons' and holes', whose masses depend strongly on the functional and the U, and whose real carriers often hop as small polarons."}}, "run_times": {"this_property": ["r²SCAN+U single point with band energies, 6 runs (26 atoms, 168 k-points, spin-polarised): from 25 s (bands at 2 k-points) to 2.4 min (bands at 320 k-points) on 16 vCPUs (AMD EPYC), summing to 6.8 min.", "BoltzTraP2, band interpolation and Boltzmann transport (26 atoms, 20 bands, 546 irreducible k-points): 19 s on 4 vCPUs (AMD EPYC).", "Together these used 1.8 vCPU-hours."]}}